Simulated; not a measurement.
{"formula": "Y3NbO7", "space_group": "C222_1", "property": "Bader charges", "method": {"name": "r²SCAN, with Bader's analysis of the density", "program": "our DFT code", "known_error": "In our tests on over 100 crystals, our DFT code's and VASP's mean charges of an element differed by 0.01 e in the median, and by about 0.3 e at most, in perchlorates, where our DFT code's match a calculation with all the electrons."}, "notes": ["Sites are numbered by element in the order of the structure's list, and are given only where an element's atoms differ by 0.05 e or more.", "A Bader charge is not an oxidation state: in a salt it's usually smaller, and in an alloy it also counts how the atoms share the space.", "Our own script averages the atoms' charges, and gives any maximum of the density on a bond between two like atoms of a non-metal or metalloid to those atoms.", "The remaining notes are on the crystal's structure and ground state.", "In a wide-gap oxide of Ti, V, Nb, Ta, Mo or W, the gap in r²SCAN is typically 0 to 15% below the measured edge of absorption, by our tests."], "structure": {"cell": {"a": 7.514, "b": 10.486, "c": 7.428}, "sites": [["Y", "4a", 0.0353, 0, 0], ["Y", "8c", 0.2322, 0.2681, 0.759], ["Nb", "4a", 0.5024, 0, 0], ["O", "4b", 0, 0.1289, 0.25], ["O", "4b", 0, 0.5691, 0.25], ["O", "4b", 0, 0.8604, 0.25], ["O", "8c", 0.1787, 0.372, 0.0447], ["O", "8c", 0.2057, 0.3769, 0.4767]], "relaxed_in": "r²SCAN", "starting_structure": "a calculated one from the Alexandria database"}, "values": {"mean_charges_e": {"Y": 2.25, "Nb": 2.9, "O": -1.38}, "charges_of_unlike_sites_e": {"O1": -1.48, "O2": -1.33, "O3": -1.45, "O4": -1.32, "O5": -1.38}, "mean_basin_volumes_Å3": {"Y": 12.5, "Nb": 8.8, "O": 14.3}}, "ground_state": {"method": "r²SCAN", "program": "our DFT code", "energy_above_hull_meV_per_atom": 7, "magnetic_order": "none"}, "run_times": {"this_property": ["Our DFT code, r²SCAN single point with Bader charges (22 atoms, 128 k-points): 29 s on 4 vCPUs (AMD EPYC)."]}}